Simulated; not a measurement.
{"formula": "WCrMn2Fe2Al2", "space_group": "P-4m2", "property": "Bader charges", "method": {"name": "r²SCAN, with Bader's analysis of the density", "program": "our DFT code", "known_error": "In our tests on over 100 crystals, our DFT code's and VASP's mean charges of an element differed by 0.01 e in the median, and by about 0.3 e at most, in perchlorates, where our DFT code's match a calculation with all the electrons."}, "notes": ["Sites are numbered by element in the order of the structure's list, and are given only where an element's atoms differ by 0.05 e or more.", "A Bader charge is not an oxidation state: in a salt it's usually smaller, and in an alloy it also counts how the atoms share the space.", "Our own script averages the atoms' charges, and gives any maximum of the density on a bond between two like atoms of a non-metal or metalloid to those atoms.", "Electrons between the atoms, as in an electride, count as an atom's unless the density has a maximum there.", "The values leave out spin–orbit coupling.", "The remaining notes are on the crystal's structure and ground state.", "r²SCAN puts the magnetic metals Cr, Fe and Co too low in energy beside many of their compounds, so one that has been made can seem unstable, most of all where that element is among its competing phases.", "r²SCAN can give a metal moments that are too large, or that the real one lacks, and can choose the wrong order."], "values": {"mean_charges_e": {"W": -0.5, "Cr": 0.29, "Mn": -0.26, "Fe": -0.65, "Al": 1.01}, "charges_of_unlike_sites_e": {"Al1": 1.19, "Al2": 0.84}, "mean_basin_volumes_Å3": {"W": 18.6, "Cr": 12.9, "Mn": 14.0, "Fe": 14.9, "Al": 9.6}}, "structure": {"cell": {"a": 4.184, "c": 6.2}, "sites": [["W", "1a", 0, 0, 0], ["Cr", "1c", 0.5, 0.5, 0.5], ["Mn", "2g", 0, 0.5, 0.2554], ["Fe", "2g", 0, 0.5, 0.7583], ["Al", "1b", 0.5, 0.5, 0], ["Al", "1d", 0, 0, 0.5]], "relaxed_in": "r²SCAN", "starting_structure": "a calculated one from the Open Quantum Materials Database"}, "ground_state": {"method": "r²SCAN", "program": "our DFT code", "energy_above_hull_meV_per_atom": 112, "magnetic_order": "antiferromagnetic"}, "run_times": {"this_property": ["Our DFT code, r²SCAN single point with Bader charges (16 atoms, 392 k-points, spin-polarised): 58 s on 16 vCPUs (AMD EPYC)."]}}